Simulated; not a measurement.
{"formula": "NdFeO3", "space_group": "Pnma", "property": "relaxed structure and ground state", "method": {"name": "vdW-DF-cx", "program": "VASP 6.6.1", "in_general": "The crystal is relaxed with density functional theory in VASP, a plane-wave PAW code, using vdW-DF-cx, a nonlocal van der Waals functional, with spin. DFT starts from a learned potential's guess (PET-MAD or PET-OMat) where that lies near the starting structure, and from the starting structure too where the guess goes far. A few collinear magnetic orders are tried wherever a moment survives, and the relaxation keeps the starting symmetry unless such an order lowers it. All this is at 0 K, for perfectly ordered crystals, without zero-point energy, spin–orbit coupling or a Hubbard U. VASP gives the energies, forces and stresses, and our own optimiser moves the atoms and the cell, with the stress corrected for the finite cutoff.", "caveats": ["Holding 4f in the core can leave false steps in formation energy against La and Lu, which keep it in the valence. We haven't measured them in vdW-DF-cx. A frozen 4f shell overstates the lanthanides' contraction. In our r²SCAN tests against measured cells, insulators' volumes were typically 2% too large with Pr or Nd and 1 to 2% too small with Dy to Tm, against 0.5% too large with Y, La or Lu.", "This functional's exchange is a GGA's, which makes a magnetic insulator's gap far too narrow, or closes it. In our test rev-vdW-DF2 gave NiCl₂ 1.0 eV, where HSE06 gave 4.2.", "Our PAW files hold the 4f electrons of Nd in the core, as those of a trivalent ion, so its 4f moments and levels are left out unless a method treats that shell by name."]}, "notes": ["Nd is calculated as trivalent, with its 4f electrons held in the core, so their moment and levels are left out.", "Holding 4f in the core can leave false steps in formation energy against La and Lu, which keep it in the valence. We haven't measured them in vdW-DF-cx. A frozen 4f shell overstates the lanthanides' contraction. In our r²SCAN tests against measured cells, insulators' volumes were typically 2% too large with Pr or Nd and 1 to 2% too small with Dy to Tm, against 0.5% too large with Y, La or Lu.", "This functional's exchange is a GGA's, which makes a magnetic insulator's gap far too narrow, or closes it. In our test rev-vdW-DF2 gave NiCl₂ 1.0 eV, where HSE06 gave 4.2."], "values": {"volume_Å3_per_atom": 11.72, "density_g_per_cm3": 7.03, "formation_energy_eV_per_atom": -2.507, "band_gap_eV": 0.56, "least_direct_gap_eV": 0.56, "magnetic_order_without_4f_moments": "antiferromagnetic", "net_spin_moment_without_4f_moments_μB_per_formula_unit": 0.0, "largest_atomic_spin_moment_without_4f_moments_μB": 3.52}, "structure": {"cell": {"a": 5.619, "b": 7.715, "c": 5.407}, "sites": [["Nd", "4c", 0.057, 0.25, 0.4862], ["Fe", "4a", 0, 0, 0], ["O", "4c", 0.4768, 0.25, 0.5873], ["O", "8d", 0.2042, 0.5463, 0.7041]], "relaxed_in": "vdW-DF-cx", "starting_structure": "a measured one from the Crystallography Open Database", "before_relaxation": {"space_group": "Pnma", "cell": {"a": 5.589, "b": 7.762, "c": 5.449}, "sites": [["Nd", "4c", 0.0491, 0.25, 0.4891], ["Fe", "4a", 0, 0, 0], ["O", "4c", 0.476, 0.25, 0.5866], ["O", "8d", 0.2051, 0.5459, 0.7045]]}}, "measured": ["Measured at 293 K: a = 5.589 Å, b = 7.762 Å and c = 5.449 Å (Streltsov and Ishizawa, Acta Crystallographica B, 1999; COD 2003124). The relaxed volume is 0.8% smaller. In the measured cell, the relaxed fractional coordinates put every atom within 0.05 Å of its measured place."], "notes_on_the_results": {"notes": ["Relaxed NdFeO₃: space group Pnma, 20 atoms in the primitive cell, 11.72 Å³ per atom, 7.03 g/cm³", "Neighbours: Nd has 8 O at 2.35 to 2.70 Å [1 more O at 3.13 Å]. Fe has 6 O (2 at 1.99, 2 at 2.00 and 2 at 2.03 Å) [FeO₆ octahedron]. O1 has 2 Fe at 1.99 Å (152° apart) and 2 Nd at 2.35 and 2.42 Å. O2 has 2 Fe at 2.00 and 2.03 Å (151° apart) and 3 Nd (1 at 2.38, 1 at 2.57 and 1 at 2.70 Å). The shortest Nd–Fe distance is 3.15 Å, Nd–Nd 3.80 Å and Fe–Fe 3.86 Å.", "Formation energy: −2.507 eV per atom, from double hcp Nd (space group P6_3/mmc), ferromagnetic bcc Fe (space group Im-3m) and O₂ molecules.", "Magnetism: antiferromagnetic, with no net moment. Spins are opposed in all of the Fe–Fe pairs at 3.86 Å and in all at 3.90 Å. The spins form alternating (110) layers, 2.3 Å apart. The pairs that O bridges at over 140° are Fe–O–Fe at 3.86 Å (152°) and 3.90 Å (151°), all opposed. The moments within atomic spheres, whose radii are about 0.4 of each atom's shortest bond and so grow with it, are Fe ±3.52 μB. Nd's 4f moment is left out, since its 4f electrons are held in the core.", "This is the lowest state found from 30 collinear starts. On one structure close to the final one, rougher runs with fewer k-points give the states these energies in meV per Fe, by the share of Fe–Fe pairs that are opposed: this order (all at 3.86 Å and all at 3.90 Å), −150; none at 3.86 Å and all at 3.90 Å, −57; none at 3.86 Å and half at 3.90 Å, −10.4; half at 3.86 Å and half at 3.90 Å, −5.8; parallel, 0. With each relaxed and with the full k-points, this state lies 60 meV per Fe below parallel spins. The list leaves out further states, from 0.0 up. In the list, the states at −57, −10.4, −5.8 and 0 are metals.", "Band gap (vdW-DF-cx): 0.56 eV, direct, at the zone-boundary point k = (0, 0.5, 0.5). Here k is in the reciprocal axes of the conventional cell."]}, "run_times": {"this_calculation": ["The learned potential PET-OMat, first guess at the structure, which DFT may not use (20 atoms): 13 s on 4 vCPUs (AMD EPYC).", "VASP, vdW-DF-cx single point, 38 runs: from 77 s (20 atoms, 24 k-points, spin-polarised, light settings) to 40 min (80 atoms, 16 k-points, spin-polarised, light settings) on 32 vCPUs, summing to 3.8 h.", "The learned potential PET-OMat, finite-difference Hessian to precondition DFT's relaxation, 8 runs: from 9 s (20 atoms) to 20 s (40 atoms) on 4 vCPUs, summing to 2.2 min.", "VASP, vdW-DF-cx relaxation, 8 runs (spin-polarised): from 16 min (20 atoms, 54 k-points, 7 steps) to 3.3 h (40 atoms, 48 k-points, 15 steps) on 32 vCPUs, summing to 8.2 h.", "VASP, vdW-DF-cx single point with band energies (20 atoms, 96 k-points, bands at 181 k-points, spin-polarised): 22 min on 32 vCPUs (AMD EPYC).", "Together these used 396 vCPU-hours."]}}